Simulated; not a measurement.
{"formula": "AlN", "space_group": "P6_3mc", "property": "point defect", "of": {"defect": "H on N's site"}, "method": {"name": "r²SCAN supercell at one k-point, searched from several starting structures in PBEsol, corrected for its size, and set against HSE06's band edges, with the energies of the states that are stable or nearly so from a larger supercell of 156 atoms", "program": "VASP 6.6.1, with our DFT code for the band edges and the permittivity, and pydefect 0.10.1 for the correction", "known_error": "This sort of defect wasn't checked systematically, but donors' levels deeper than 0.1 eV were 0.4 eV from measured ones on average, and anion vacancies' 0.6 eV; formation energies were 0.5 eV off for Schottky and Frenkel pairs, nearly all in halides, and a like calculation of neutral oxygen vacancies was 0.8 eV off; those tests had no larger supercell."}, "notes": ["Charges from +2 to −4 were calculated, in a supercell of 64 atoms whose images lie 9.6 Å apart. There, at one mean-value k-point, away from Γ, VASP relaxed 33 defect structures with PBEsol, and then, with r²SCAN, the best at each charge that the defect held. A relaxation stops, often at its first step in the second functional, once it is predicted to gain under 4 meV more in the first or 8 meV in the second, and that gain is counted. One that runs out of steps may have up to 50 meV left. The size correction (after Kumagai and Oba) uses a static permittivity of 7.7 to 9.1 by axis.", "The remaining notes are on the crystal's structure and ground state.", "The gap in r²SCAN is typically 20 to 30% too narrow, by our tests."], "caution": "Some of these results are doubtful; see the notes after them.", "values": {"host_band_gap_eV": 5.6, "stable_charges": [2, 0, -1, -2], "transition_levels": [{"charges": "+2/0", "above_valence_band_eV": 3.26, "below_conduction_band_eV": 2.34}, {"charges": "0/-1", "above_valence_band_eV": 4.89, "below_conduction_band_eV": 0.71}, {"charges": "-1/-2", "above_valence_band_eV": 5.38, "below_conduction_band_eV": 0.22}], "formation_energy_with_fermi_level_at_valence_band_top_eV": {"+2": -2.8, "+1": 0.63, "0": 3.73, "-1": 8.61, "-2": 13.99, "-3": 19.88}, "formation_energy_with_fermi_level_in_mid_gap_eV": 2.8, "growth_for_these_energies": {"favours_the_defect": "most", "chemical_potentials_from_elements_at_0_K_eV": {"H": -0.71, "N": -3.26}, "in_equilibrium_with": ["elemental Al", "H₂ gas at 1000 K and 1 bar"]}, "unpaired_electrons": {"+2": 0, "0": 0, "-1": 1, "-2": 0}, "capture_of_a_carrier": {"charge_before": 0, "captures": "hole", "zero_phonon_line_eV": 3.09, "relaxation_energy_eV": 1.61, "mean_phonon_energy_meV": null, "huang_rhys_factor": null, "classical_barrier_to_nonradiative_capture_eV": null, "emission_peak_if_radiative_eV": 1.49, "emission_width_at_300_K_eV": 0.79}}, "structure": {"cell": {"a": 3.107, "c": 4.979}, "sites": [["Al", "2b", "1/3", "2/3", 0], ["N", "2b", "1/3", "2/3", 0.3816]], "relaxed_in": "r²SCAN", "starting_structure": "a measured one from the Crystallography Open Database"}, "ground_state": {"method": "r²SCAN", "program": "our DFT code", "energy_above_hull_meV_per_atom": 0, "magnetic_order": "none"}, "notes_on_the_results": {"notes": ["Aligned by the mean electrostatic potential, HSE06's valence-band top lies 0.67 eV below r²SCAN's, and its conduction-band bottom 0.02 eV above r²SCAN's, whose gap is 4.91 eV with the supercell's settings. Unless it is said below, a deep level stays put while those edges move, so its depth changes by that edge's shift.", "With r²SCAN, VASP also relaxed the states that are stable or nearly so in a larger supercell, of 156 atoms whose images lie 12.3 Å apart, and corrected them likewise. That changed their energies by 0.00 eV at +2, 0.00 eV at +1, −0.01 eV at 0, +0.07 eV at −1, +0.11 eV at −2 and +0.10 eV at −3. The results include those changes, while the structures, the relaxation that follows a capture and any other state's energy are the first cell's. Counting from the valence-band top, the first cell alone gave (+2/0) at 3.26 eV; (0/−1) at 4.81 eV; (−1/−2) at 5.33 eV.", "The level (+2/0) takes more than one electron at once (negative U), and there the charge +1 lies 0.17 eV higher.", "At a charge of +2, it has 3 Al at 2.03 Å, where N had 4 Al at 1.89 Å (of which 1 Al is now 2.47 Å away). At a charge of 0, it has 2 Al at 1.63 Å, where N had 4 Al at 1.89 Å (of which 2 Al are now 3.24 to 3.29 Å away), and lies 1.7 Å off the site. At a charge of −1, with one unpaired electron and 62% of the atoms' spin on three Al and three N, it has 3 Al at 1.69 to 1.95 Å, where N had 4 Al at 1.89 Å (of which 1 Al is now 3.15 Å away), and lies 1.3 Å off the site. At a charge of −2, it has 3 Al at 1.73 to 1.86 Å, where N had 4 Al at 1.89 Å (of which 1 Al is now 3.04 Å away), and lies 1.3 Å off the site.", "At a charge of 0 the defect can capture a hole from the valence-band top, which frees 3.09 eV. The atoms then rearrange, by 3.1 amu^½ Å in mass-weighted distance, and give 1.61 eV to phonons, so the emission peaks at 1.49 eV. Of that relaxation, 0.25 eV is the correction for the cell's size, mostly for the ions' polarisation beyond it. The motion and its forces are only those within the cell. An atom moves by 1.5 Å or more, so that distance is too long if a like site lies nearer. By the forces that set off that motion, the phonons' mean energy is 54 meV, and so the Huang–Rhys factor is 30. That makes the band 0.70 eV wide at half its height in the cold, and 0.79 eV at 300 K. The two states' parabolas cross 0.34 eV up, which is the classical barrier to capture without light. Any error in HSE06's gap passes into these energies. This capture is at the level (+1/0), 3.09 eV above the valence-band top and 2.51 eV below the conduction-band bottom. That isn't among the levels above, since the state at a charge of +1 misses being stable by 0.17 eV where it comes nearest. In that state, with one unpaired electron and 79% of the atoms' spin on two Al, one H and four N, it has 2 Al at 1.78 Å, where N had 4 Al at 1.89 Å (of which 2 Al are now 2.35 to 2.40 Å away), and lies 0.6 Å off the site. One pair of parabolas doesn't describe so long a move, so the phonons' energy, the Huang–Rhys factor and the barrier can't be trusted. In our tests in GaN, this method's emission peaks were 0.15 to 0.9 eV too low.", "That near the conduction-band bottom, and at so high a charge, (−1/−2) may not lie in the gap at all, given the error of the correction for the cell's size.", "With the Fermi level at the valence-band top, the formation energy is 26.20 eV at a charge of −4. By these runs that charge is never stable, and in a larger cell the defect may not keep it.", "H₂ and N₂ are taken as no richer than at 1000 K and 1 bar, and all else is at 0 K. With the Fermi level less than 1.40 eV above the valence-band top its energy is below zero, so it would form until it had pushed the Fermi level back.", "The size correction reaches 2.3 eV in the first supercell, so the energy at a charge of −3 is less sure. Only the nearest neighbours are listed, so longer bonds may be left out. HSE06 often makes so wide a gap too narrow, by a few tenths of an eV or, in the widest, by over 2 eV, so levels may lie further from one edge or both than is given, and one just inside the true gap may be missed. The edges' error also passes into the formation energies of charged states, and of those with a shallow or localised carrier.", "The functionals r²SCAN and HSE06 agree that this defect can turn positive (a donor level) or negative (an acceptor level), and that it is stable at a charge of +2, 0, −1 and −2. A level counts here however deep it is, and needn't dope the crystal. Of the levels that can be compared, (−1/−2) differs most: r²SCAN and HSE06 put it 96% and 93% of the way up their gaps, and differ by 3% of the gap. These results aren't independent: the hybrid starts from r²SCAN's structures and spins and tries no other charge, and r²SCAN takes HSE06's band edges. The defect wasn't calculated in DD-RSH-CAM.", "The remaining notes are on the crystal's structure and ground state.", "Only estimates put some other structures of this formula higher, so one may still be lower. They rest partly on a stored DFT result in our DFT code's r²SCAN, and partly on structures that a learned potential relaxed, and DFT didn't."]}, "run_times": {"this_property": ["Our DFT code, r²SCAN single point (4 atoms, 320 k-points): 4 s on 4 vCPUs (AMD EPYC).", "Our DFT code, HSE06 single point (4 atoms, 144 k-points): 3 s on 16 vCPUs (AMD EPYC).", "Our DFT code, r²SCAN single point with band energies (4 atoms, 600 k-points, bands at 4 k-points): 4 s on 4 vCPUs (AMD EPYC).", "Our DFT code, r²SCAN DFPT Γ-point phonons, permittivity and Born charges with their ground state (4 atoms, 320 k-points, further k-points of its own for the field's response): 8 s on 4 vCPUs (Intel Xeon).", "pydefect, finite-size charge corrections, 40 runs: 1 to 3 s each on 4 vCPUs (AMD EPYC), summing to 84 s.", "Its runs, timed or not, include those on the perfect crystal, and any on an element, but not those behind its hull of competing phases."]}}